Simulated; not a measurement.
{"formula": "C16H20O", "space_group": "P2_1", "property": "spin–orbit splittings at the band edges", "method": {"name": "r²SCAN with spin–orbit coupling", "program": "dft", "known_error": "In our tests on 11 semiconductors with no atom heavier than tellurium, r²SCAN's split-off energies were typically 5% under the measured ones (in Carrier and Wei, arXiv:cond-mat/0403409), while its gaps are usually too narrow, and its spin splittings have had only one test against measurement (Sakano et al., arXiv:1205.3005)."}, "notes": ["The bands, and so the gap, were made self-consistent with spin–orbit coupling, with no atom moved.", "Coordinates of k are in the reciprocal axes of the conventional cell.", "The remaining notes are on the crystal's structure and ground state.", "In a crystal of molecules, the gap in r²SCAN+rVV10 was typically 35 to 45% narrower than by G₀W₀ in our tests."], "values": {"r²SCAN_gap_without_the_coupling_eV": 4.15, "r²SCAN_gap_with_the_coupling_eV": 4.15, "valence_top_at": "zone-boundary point k = (0.5, 0.5, −0.5)", "conduction_bottom_at": "zone-boundary point k = (0.5, 0, −0.5)", "valence_spin_splitting_meV": 0, "conduction_spin_splitting_meV": 0, "conduction_spin_splitting_coefficient_α_eV_Å": "under 0.05"}, "structure": {"cell": {"a": 11.522, "b": 4.582, "c": 11.968, "beta": 93}, "sites": [["C", "2a", -0.0034, 0, 0.1609], ["C", "2a", 0.0032, 0.8771, 0.2796], ["C", "2a", 0.1061, 0.9286, 0.1], ["C", "2a", 0.1123, 0.9832, 0.3473], ["C", "2a", 0.1159, 0.8461, 0.4621], ["C", "2a", 0.1986, 0.6754, 0.5024], ["C", "2a", 0.2142, 0.0403, 0.1659], ["C", "2a", 0.222, 0.9226, 0.2853], ["C", "2a", 0.2824, 0.5074, 0.5421], ["C", "2a", 0.3179, 0.4948, 0.8043], ["C", "2a", 0.3272, 0.3409, 0.9043], ["C", "2a", 0.3849, 0.6188, 0.6144], ["C", "2a", 0.3975, 0.4486, 0.7223], ["C", "2a", 0.4156, 0.1368, 0.9229], ["C", "2a", 0.4859, 0.2445, 0.7413], ["C", "2a", 0.4947, 0.0889, 0.8412], ["H", "2a", 0.0062, 0.6378, 0.2756], ["H", "2a", 0.0144, 0.7379, 0.836], ["H", "2a", 0.041, 0.8869, 0.5119], ["H", "2a", 0.0747, 0.4331, 0.6766], ["H", "2a", 0.0804, 0.4139, 0.8852], ["H", "2a", 0.1009, 0.0208, 0.0155], ["H", "2a", 0.1042, 0.221, 0.3581], ["H", "2a", 0.1125, 0.6909, 0.09], ["H", "2a", 0.2115, 0.2798, 0.1683], ["H", "2a", 0.2358, 0.6855, 0.2831], ["H", "2a", 0.25, 0.6571, 0.7904], ["H", "2a", 0.2665, 0.383, 0.9688], ["H", "2a", 0.2796, 0.2734, 0.5257], ["H", "2a", 0.2928, 0.9802, 0.124], ["H", "2a", 0.2975, 0.0149, 0.3319], ["H", "2a", 0.3692, 0.8482, 0.6344], ["H", "2a", 0.4238, 0.016, 1.0007], ["H", "2a", 0.4367, 0.4289, 0.1451], ["H", "2a", 0.4516, 0.7075, 0.3217], ["H", "2a", 0.4972, 0.7795, 0.5128], ["O", "2a", 0.4903, 0.5981, 0.5568]], "relaxed_in": "r²SCAN+rVV10", "starting_structure": "a measured one from the Crystallography Open Database"}, "ground_state": {"method": "r²SCAN+rVV10", "program": "dft", "energy_above_hull_meV_per_atom": 156, "magnetic_order": "none"}, "notes_on_the_results": {"notes": ["Without the coupling, neither edge is a threefold level that lies clear of the other bands, so no split-off energy is given.", "Spins at the valence edge: the band's two branches lie within 1 meV of each other. At the zone-boundary point k = (0.5, 0.5, −0.5) the level is fourfold, or nearly, so no one linear coefficient describes it. In the directions that were tried, a step of 0.004 Å⁻¹ parts the two levels nearest the gap as an α of up to 0.08 eV Å would, which doesn't count.", "Spins at the conduction edge: the band's two branches lie within 1 meV of each other. Near the zone-boundary point k = (0.5, 0, −0.5) they have no splitting that is linear in k, or one with a coefficient under 0.05 eV Å.", "The remaining notes are on the crystal's structure and ground state.", "Its volume ends 6% smaller than in the measured structure from which it began. The calculation leaves out thermal and zero-point expansion."]}, "run_times": {"this_property": ["r²SCAN single point, 2 runs (74 atoms): 16 s (20 k-points) and 47 s (72 k-points) on 16 vCPUs (Intel Xeon).", "r²SCAN single point with band energies, 2 runs (74 atoms, 20 k-points): 43 s (bands at 40 k-points) and 58 s (bands at 54 k-points) on 16 vCPUs (Intel Xeon).", "r²SCAN+SOC single point with band energies (74 atoms, 20 k-points, with a search for the band edges over many further k-points): 2.7 min on 16 vCPUs (Intel Xeon).", "Together these used 87 vCPU-minutes."]}}